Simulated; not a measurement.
{"formula": "TlBa2AcO5", "space_group": "Cmc2_1", "property": "electric field gradients and quadrupole couplings", "method": {"name": "r²SCAN", "program": "dft", "known_error": "In our tests on 74 crystals, 83 quadrupole couplings of various elements lay typically 10% from the measured ones, and within 25% four times in five, though small ones can be far off."}, "notes": ["The gradients are for atoms at rest. Vzz is the tensor's principal value of largest size. A coupling is the size of eQVzz/h, for the isotope's tabulated quadrupole moment Q (Stone, IAEA, INDC(NDS)-0833, 2021). A site's number counts its element's sites in the structure's order.", "Spin–orbit coupling is left out, which can move the gradients at and beside Tl. In our tests it moved some heavy elements' by next to nothing, and Bi's in Bi₂Se₃ by over half.", "We haven't compared a gradient at Tl and Ac with measurement, so the known error doesn't cover it.", "The remaining notes are on the crystal's structure and ground state.", "The gap in r²SCAN is typically 20 to 30% too narrow, by our tests.", "With spin–orbit coupling a gap in r²SCAN is usually too narrow, so it needn't be nearer the real one than the gap without."], "caution": "Some of these results are doubtful; see the notes after them.", "structure": {"cell": {"a": 3.757, "b": 15.101, "c": 12.506}, "sites": [["Tl", "4a", 0, 0.0039, 0], ["Ba", "4a", 0, 0.3751, 0.2361], ["Ba", "4a", 0, 0.3742, 0.7493], ["Ac", "4a", 0, 0.2612, 0.4829], ["O", "4a", 0, 0.0066, 0.6703], ["O", "4a", 0, 0.1121, 0.4025], ["O", "4a", 0, 0.2186, 0.8484], ["O", "4a", 0, 0.234, 0.117], ["O", "4a", 0, 0.4291, 0.452]], "relaxed_in": "r²SCAN", "starting_structure": "a calculated one from the Alexandria database"}, "values": {"sites": {"Tl": {"Vzz_1e21_V_per_m2": -20.1, "asymmetry": 0.49}, "Ba1": {"Vzz_1e21_V_per_m2": -8.61, "asymmetry": 0.39, "isotope": "137Ba", "quadrupole_coupling_size_MHz": 49.2, "highest_NQR_line_MHz": 25.2}, "Ba2": {"Vzz_1e21_V_per_m2": 7.69, "asymmetry": 0.74, "isotope": "137Ba", "quadrupole_coupling_size_MHz": 43.9, "highest_NQR_line_MHz": 23.9}, "Ac": {"Vzz_1e21_V_per_m2": 27.6, "asymmetry": 0.77}, "O1": {"Vzz_1e21_V_per_m2": 12.3, "asymmetry": 0.07, "Vzz_axis": "along c (towards a neighbouring Tl)", "isotope": "17O", "quadrupole_coupling_size_MHz": 7.62, "highest_NQR_line_MHz": 2.28}, "O2": {"Vzz_1e21_V_per_m2": 10.5, "asymmetry": 0.04, "Vzz_axis": "towards a neighbouring Tl", "isotope": "17O", "quadrupole_coupling_size_MHz": 6.47, "highest_NQR_line_MHz": 1.94}, "O3": {"Vzz_1e21_V_per_m2": 0.91, "asymmetry": 0.26, "Vzz_axis": "towards a neighbouring Ba", "isotope": "17O", "quadrupole_coupling_size_MHz": 0.56, "highest_NQR_line_MHz": 0.166}, "O4": {"Vzz_1e21_V_per_m2": 1.81, "asymmetry": 0.23, "Vzz_axis": "at 80° to its shortest bond (to Ac)", "isotope": "17O", "quadrupole_coupling_size_MHz": 1.12, "highest_NQR_line_MHz": 0.333}, "O5": {"Vzz_1e21_V_per_m2": 8.71, "asymmetry": 0.83, "Vzz_axis": "along a", "isotope": "17O", "quadrupole_coupling_size_MHz": 5.39, "highest_NQR_line_MHz": 1.47}}}, "ground_state": {"method": "r²SCAN", "program": "dft", "energy_above_hull_meV_per_atom": 38, "magnetic_order": "none"}, "notes_on_the_results": {"notes": ["By Löwdin's projections, O1's p orbital along the axis of Vzz holds 1.45 electrons, and the two across it 1.75 each on average; O2's p orbital along the axis of Vzz holds 1.47 electrons, and the two across it 1.72 each on average; O5's p orbital along the axis of Vzz holds 1.50 electrons, and the two across it 1.70 each on average. These counts move charge from anions to cations, so they compare only between sites with like neighbours, and to about 0.03 electron. In our tests such counts followed large changes of a gradient, but not always those of about 10%.", "Where the asymmetry is near 1, Vzz's sign and axis say little."]}, "run_times": {"this_property": ["r²SCAN single point with electric field gradients (18 atoms, 135 k-points): 88 s on 4 vCPUs (Intel Xeon).", "r²SCAN single point (18 atoms, 135 k-points): 2.4 min on 4 vCPUs (Intel Xeon).", "Together these used 15 vCPU-minutes."]}}